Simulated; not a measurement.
{"formula": "HfZrO4", "space_group": "P2_1", "property": "barrier to an ion's migration", "of": {"ion": "O", "charge": -2, "mechanism": "vacancy", "path": "the easiest"}, "method": {"name": "r²SCAN in a supercell, on paths from nudged elastic bands in the learned potential PET-MAD", "program": "The DFT code, with UPET 0.3.1 and ASE 3.30 for the paths", "known_error": "For doubly charged ions in crystals without moments we have compared only four barriers with measurements, which plain r²SCAN missed by 0.1 to 0.3 eV, three of them too low."}, "notes": ["The barrier is the least energy, above the lowest form of one isolated vacancy, at which the hops that were found join into an endless path. The energy to make the vacancy, its binding to other defects, and zero-point motion are left out.", "The supercell has 48 atoms and repeats every 8.9 Å, with the crystal's lattice held. The vacancy is made by removing O²⁻, against a uniform background charge, so no polaron goes with it.", "The potential's own values come from structures that the learned potential PET-MAD relaxed and DFT didn't. The potential was trained on r²SCAN, and has no notion of charge.", "Within one search, any second potential only recalculates the energies, with no atom moved, and its figures aren't given here.", "An element's sites are numbered in the order in which the structure lists them.", "Fixed settings of the search for hops, unless a run says otherwise: BFGS relaxes the defect's forms to 0.015 eV/Å or for 150 steps, whichever comes first. A band starts with 5 to 9 images between its ends, and has springs of 1 eV/Å² and the improved tangent. FIRE moves it to 0.3 eV/Å or for 25 steps, and then, with its top image climbing and looser limits for the others, to 0.04 eV/Å or for 80 steps. A band that passes a resting place is split there. A top image that hasn't settled is then moved on its own, by BFGS. A hop is given up if its ends relax to other places, if over 0.12 eV/Å is left on its top image, or if an atom jumps over 2.2 Å between images. In a larger cell BFGS relaxes each form and saddle to 0.01 eV/Å or for 110 steps, with a saddle kept from moving along its band. Any band still running 120 minutes into the search is stopped, and so is any relaxation at 180 minutes.", "Fixed settings of DFT's correction of a hop: it takes up to 10 quasi-Newton steps, which start from the potential's force constants and move no atom over 0.2 Å. They end once the next is predicted to change the energy by under 0.02 eV, or 0.06 after the last that is allowed, and that change is added. A saddle whose first forces reach 0.15 eV/Å (rms) is also tested by a step off it, if any step is left.", "The values leave out spin–orbit coupling.", "The remaining notes are on the crystal's structure and ground state.", "The gap in r²SCAN is typically 20 to 30% too narrow, by our tests."], "caution": "Some of these results are doubtful; see the notes after them.", "structure": {"cell": {"a": 5.051, "b": 5.078, "c": 5.267, "beta": 90.03}, "sites": [["Hf", "2a", 0.2324, 0, 0.032], ["Zr", "2a", 0.2341, 0.5011, 0.4687], ["O", "2a", 0.0367, 0.2498, 0.7327], ["O", "2a", 0.0386, 0.7501, 0.7709], ["O", "2a", 0.428, 0.1387, 0.3662], ["O", "2a", 0.4338, 0.6433, 0.133]], "relaxed_in": "r²SCAN", "starting_structure": "an ordered model of a disordered alloy, made by putting other elements into a structure from the Materials Project or the Crystallography Open Database and relaxing it with the learned potential PET-OMat"}, "values": {"barrier_eV": 0.68, "path_crosses_the_crystal": "along b", "hops_calculated_in_DFT": [{"between": "O4 and O3", "length_Å": 2.8, "direction": "along ⟨021⟩", "saddle_above_the_lowest_form_eV": 0.64}, {"between": "O4 and O1", "length_Å": 2.54, "saddle_above_the_lowest_form_eV": 0.64}, {"between": "O4 and O3", "length_Å": 2.84, "direction": "along ⟨021⟩", "saddle_above_the_lowest_form_eV": 0.68}, {"between": "O3 and O2", "length_Å": 2.53, "saddle_above_the_lowest_form_eV": 0.73}, {"between": "O4 and O3", "length_Å": 2.72, "saddle_above_the_lowest_form_eV": 0.73}, {"between": "O4 and O3", "length_Å": 2.73, "saddle_above_the_lowest_form_eV": 0.75}, {"between": "O4 and O1", "length_Å": 2.82, "saddle_above_the_lowest_form_eV": 0.86}, {"between": "O3 and O2", "length_Å": 2.85, "saddle_above_the_lowest_form_eV": 0.87}, {"between": "O4 and O4", "length_Å": 2.98, "saddle_above_the_lowest_form_eV": 0.89}], "energy_above_the_lowest_form_eV": {"O4": 0.0, "O3": 0.06, "O1": 0.18, "O2": 0.29}, "neighbours_of_the_moving_ion": {"at_the_limiting_saddle": "1 Hf at 2.00 Å and 1 Zr at 2.02 Å", "nearest_other_atom_there": "O at 2.56 Å", "nearest_Hf_there_had_they_not_moved": "2.00 Å", "nearest_Hf_when_it_is_on_its_lattice_site": "1 at 2.14 Å"}, "by_the_learned_potential_alone": {"barrier_without_size_correction_eV": null, "energies_along_the_limiting_hop_without_size_correction_eV": [0.0, 0.11, 0.34, 0.59, 0.79, 0.53, 0.08], "limiting_hop_bows_by_Å": 0.3}}, "ground_state": {"method": "r²SCAN", "program": "dft", "energy_above_hull_meV_per_atom": 19, "magnetic_order": "none"}, "notes_on_the_results": {"notes": ["As the potential relaxes it in this supercell, without DFT, the vacancy is lowest at O4. It is 0.07 eV higher at O3, 0.28 eV higher at O1 and 0.34 eV higher at O2.", "The barrier isn't corrected for the strain between the defect and its periodic copies, which is often worth 0.1 eV. The potential's correction, from a cell of 288 atoms (14.6 Å), wasn't applied, since the potential is too far from r²SCAN here. By a sum over point charges, the charge's interaction with its copies makes the barrier too high by about 0.7 eV divided by the static permittivity, which wasn't calculated.", "On the potential's vacancy and saddle, r²SCAN found forces of 0.15 eV/Å (rms). Relaxing them in r²SCAN moved atoms by up to 0.12 Å. That took 1 step for the vacancy and 1 step for the saddle.", "No barrier is given for all three directions, since one candidate hop's saddle wasn't reached or wasn't sought, and the learned potential's rough energy halfway along it leaves open that this hop gives a lower path.", "The potential's own barrier has no value, since the top of a hop that may decide the barrier changes from 0.79 to 0.62 eV between supercells of 48 and 288 atoms. Taken as they stand, its energies give 0.79 eV in this supercell.", "The search follows a limited number of forms and hops, and can miss a lower path. Of 31 candidate hops, 14 were followed to a saddle."]}, "run_times": {"this_property": ["The learned potential PET-MAD, relaxations and nudged elastic bands for a vacancy's hops (47 atoms, at least 14 paths, minima and saddles relaxed again with 287 atoms): 25 min on 16 vCPUs (Intel Xeon).", "The learned potential PET-MAD, finite-difference Hessian to precondition DFT's steps, 13 runs (47 atoms): 32 to 45 s each on 4 vCPUs (AMD EPYC), summing to 8.9 min.", "r²SCAN single point, 28 runs (47 atoms, 1 k-point, charged cell): 8 to 17 s each on 4 vCPUs, summing to 5.8 min.", "Together these used 7.5 vCPU-hours."]}}